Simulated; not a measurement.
{"formula": "PdPt2Ag4", "space_group": "R-3m", "property": "plasma frequency and Fermi velocity", "method": {"name": "r²SCAN", "program": "The DFT code and BoltzTraP2 26.3.1", "known_error": "In our tests on 28 metals, its plasma frequencies missed the measured ones by 13% in the median and were mostly too high, most of all in the magnets Fe and FeSn, at 1.7 and 2.6 times the measured."}, "notes": ["BoltzTraP2 interpolated the bands from 169 irreducible k-points. The sums over the Fermi surface are at 300 K, without spin–orbit coupling. The plasma frequency is Drude's, unscreened. All electrons are taken to have one mean free path λ, which isn't calculated. Correlations that make electrons heavier are left out."], "structure": {"cell": {"a": 2.78, "c": 51.975}, "sites": [["Pd", "3a", 0, 0, 0], ["Pt", "6c", 0, 0, 0.236], ["Ag", "6c", 0, 0, 0.1433], ["Ag", "6c", 0, 0, 0.2884]], "relaxed_in": "r²SCAN", "starting_structure": "a calculated one from the Alexandria database"}, "values": {"plasma_frequency_eV": 6.65, "rms_fermi_velocity_1e5_m_per_s": 8.32, "resistivity_times_mean_free_path_1e-16_ohm_m2": 9.53, "lowest_plasma_frequency_eV": 4.76, "highest_plasma_frequency_eV": 7.42, "resistivity_times_mean_free_path_along_best_axis_1e-16_ohm_m2": 7.56, "resistivity_times_mean_free_path_along_worst_axis_1e-16_ohm_m2": 19.8}, "ground_state": {"method": "r²SCAN", "program": "dft", "energy_above_hull_meV_per_atom": 89, "magnetic_order": "none"}, "notes_on_the_results": {"notes": ["The plasma frequency is 7.42 eV in the ab plane and 4.76 along c, with a root mean square of 6.65. On their own k-mesh, these sums have 0.41 states per eV and atom at the Fermi level.", "The resistivity times λ is 7.56 × 10⁻¹⁶ Ω m² in the ab plane and 19.8 along c, with a harmonic mean of 9.53."]}, "run_times": {"this_property": ["r²SCAN single point with band energies, 2 runs (7 atoms, 392 k-points): 19 s (bands at 70 k-points) and 28 s (bands at 169 k-points) on 4 vCPUs (Intel Xeon).", "r²SCAN single point with band energies (7 atoms, 392 k-points, bands at 320 k-points): 27 s on 16 vCPUs (Intel Xeon).", "BoltzTraP2, band interpolation and Boltzmann transport, 2 runs (7 atoms, 10 bands): 13 s (70 irreducible k-points) and 13 s (169 irreducible k-points) on 4 vCPUs (AMD EPYC).", "Together these used 12 vCPU-minutes."]}}